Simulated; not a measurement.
{"formula": "Fe4OF7", "space_group": "P2_1", "property": "magnetic ordering temperature, exchange couplings and magnons", "method": {"name": "r²SCAN+U (U = 2.5 eV on Fe) fit to collinear orders' energies, with a classical Monte Carlo", "program": "The DFT code and UppASD 6.0.2", "known_error": "On oxides and fluorides with a U it was mostly too low, and came within a quarter of the measured ordering temperature for 7 of 9 in our first test but only 1 of 11 in a second, where it gave 0.1 to 2 times the measured one, and it was far too high for a ferromagnetic iodide."}, "notes": ["These values belong to the calculated collinear order, which may well not be the real one, and another order would have others.", "The couplings are from the energies of collinear orders, with the relaxed crystal held. 31 runs were made, in cells of up to 48 atoms. The k-meshes have 16 to 36 points.", "The Curie–Weiss temperature is much rougher than an ordering temperature, and can have the wrong sign where couplings compete.", "A coupling's neighbours are the number of such pairs that an atom of its first site has, on average.", "With a U the couplings and magnons may still be too strong. Classical spins order too low, which can hide that in the temperature.", "An element's sites are numbered as they come in the structure.", "The remaining notes are on the crystal's structure and ground state.", "In our tests on five chlorides and bromides, the gap in r²SCAN with a U was up to 1.5 eV too narrow. We have tested no fluoride, whose gap may be several eV too narrow.", "r²SCAN+U can choose the wrong magnetic order, or give one to a crystal that really has none."], "values": {"neel_temperature_K": null, "mean_field_temperature_K": null, "curie_weiss_temperature_K": -359, "model_keeps_the_order": null, "magnon_bandwidth_meV": null, "mean_spins_with_what_they_induce_μB": {"Fe1": 5.0, "Fe2": 4.0, "Fe3": 4.0, "Fe4": 4.0}, "chief_couplings": [{"pair": "Fe1–Fe3", "distance_Å": 3.07, "neighbours": 1, "spins": "opposed", "J_meV": -23.1}, {"pair": "Fe1–Fe3", "distance_Å": 3.4, "neighbours": 1, "spins": "opposed", "J_meV": -4.2}, {"pair": "Fe1–Fe3", "distance_Å": 3.83, "neighbours": 1, "spins": "parallel", "J_meV": -4.1}, {"pair": "Fe1–Fe3", "distance_Å": 3.85, "neighbours": 1, "spins": "parallel", "J_meV": -4.8}, {"pair": "Fe1–Fe2", "distance_Å": 3.4, "neighbours": 1, "spins": "opposed", "J_meV": -80.9}, {"pair": "Fe1–Fe2", "distance_Å": 3.64, "neighbours": 1, "spins": "opposed", "J_meV": -4.6}, {"pair": "Fe2–Fe3", "distance_Å": 3.49, "neighbours": 1, "spins": "parallel", "J_meV": -6.7}, {"pair": "Fe2–Fe3", "distance_Å": 3.74, "neighbours": 1, "spins": "parallel", "J_meV": -2.4}, {"pair": "Fe1–Fe4", "distance_Å": 3.65, "neighbours": 1, "spins": "opposed", "J_meV": -7.6}, {"pair": "Fe1–Fe4", "distance_Å": 3.76, "neighbours": 1, "spins": "opposed", "J_meV": -7.0}, {"pair": "Fe4–Fe4", "distance_Å": 3.67, "neighbours": 2, "spins": "opposed", "J_meV": -4.1}, {"pair": "Fe2–Fe4", "distance_Å": 3.67, "neighbours": 1, "spins": "opposed", "J_meV": -3.0}, {"pair": "Fe2–Fe4", "distance_Å": 3.78, "neighbours": 1, "spins": "opposed", "J_meV": -2.3}, {"pair": "Fe1–Fe1", "distance_Å": 3.73, "neighbours": 2, "spins": "opposed", "J_meV": -10.8}, {"pair": "Fe3–Fe4", "distance_Å": 3.79, "neighbours": 1, "spins": "parallel", "J_meV": -3.9}, {"pair": "Fe2–Fe2", "distance_Å": 3.81, "neighbours": 2, "spins": "opposed", "J_meV": -1.8}]}, "structure": {"cell": {"a": 6.472, "b": 4.698, "c": 9.425, "beta": 90.05}, "sites": [["Fe", "2a", 0.1042, 0, 0.1363], ["Fe", "2a", 0.1247, 0.9622, 0.6343], ["Fe", "2a", 0.3707, 0.5036, 0.871], ["Fe", "2a", 0.3721, 0.4808, 0.3786], ["O", "2a", 0.1123, 0.6763, 0.781], ["F", "2a", 0.1107, 0.2644, 0.9704], ["F", "2a", 0.1282, 0.2691, 0.4821], ["F", "2a", 0.1318, 0.6882, 0.2728], ["F", "2a", 0.3555, 0.1894, 0.2187], ["F", "2a", 0.3597, 0.7993, 0.0303], ["F", "2a", 0.3789, 0.7746, 0.5284], ["F", "2a", 0.385, 0.1818, 0.7311]], "relaxed_in": "r²SCAN+U (U = 2.5 eV on Fe)", "starting_structure": "a calculated one from the Alexandria database"}, "ground_state": {"method": "r²SCAN+U", "program": "dft", "energy_above_hull_meV_per_atom": 38, "magnetic_order": "antiferromagnetic"}, "notes_on_the_results": {"notes": ["They are fitted to E = −Σ J e·e over pairs of unit vectors, so a positive J favours parallel spins. There are 20 couplings, out to 3.9 Å, which take in those of longer bonds. Of the couplings, 4 are too small to tell from none, and taken as none. The fit misses the energies by 0.59 meV per spin, where those energies span 75 meV per spin.", "All of one atom's couplings add up to: Fe1 +140, Fe2 +85.3, Fe3 +5.42, Fe4 +24.1 meV. In such a sum each counts as positive where it favours this order. In the model, parallel spins lie 75 meV per spin above this order, with the structure held.", "Cooled in UppASD, the model ends in a spiral or canted state, 0.53 meV per spin below this order. That gain is 1.6% of the cooled state's energy. In that state the Fe1–Fe3 pairs at 3.07 Å that are opposed in this order have a mean cosine of −0.73, and the Fe1–Fe3 pairs at 3.85 Å that are parallel in this order have a mean cosine of −0.14. The gain is under twice what the fit misses its own energies by, so it doesn't show which state is really lower.", "In a classical Monte Carlo (UppASD) the cooled state orders at 97 K, against 392 K in mean field. Since that state isn't the collinear order that was calculated, neither of its temperatures is given as a value.", "With the same couplings, quantum spins that all had one S would have mean-field and Curie–Weiss temperatures (S + 1)/S times as large as these classical ones. But the model's moments differ in size, and if the real spins do too, no such factor holds.", "The remaining notes are on the crystal's structure and ground state.", "Another structure of this formula, one from the Materials Project in space group Cm, lies 7 meV per atom below the crystal."]}, "run_times": {"this_property": ["r²SCAN+U single point, 26 runs (spin-polarised): from 28 s (24 atoms, 36 k-points) to 2.6 min (48 atoms, 18 k-points) on 16 vCPUs (Intel Xeon), summing to 26 min.", "r²SCAN+U single point, 5 runs (24 atoms, 36 k-points, spin-polarised): 63 s to 1.7 min each on 4 vCPUs (Intel Xeon), summing to 6.8 min.", "UppASD, classical Heisenberg Monte Carlo temperature scan with the model's ground state (8 spins and 32 couplings per cell, supercells of some thousands of spins): 25 s on 16 vCPUs (AMD EPYC).", "Together these used 7.4 vCPU-hours."]}}